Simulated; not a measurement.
{"fragment": "CCHCHCHC", "formula": "C5H3", "face": "Ni(111)", "about": "Part of a network of reactions for the thermal atomic layer deposition of Ni on itself. The slab was cut from the crystal at rev-vdW-DF2's lattice (a = 3.497 Å), and is 6.1 Å thick, with its lowest 50% of atoms held. It's a magnet in rev-vdW-DF2, with up to 0.7 μB on an atom, and the learned potentials that proposed its structures take no spin. In rev-vdW-DF2's tests of this slab with Cl, CO and an adatom, a finer k-mesh than the energies' moved an energy of adsorption by up to 0.01 eV (0.8%), a wider cell (where the site was the same) by 0.007 eV (0.4%), and more held layers by 0.01 eV (0.6%), where the percentages are of those energies' mean size. r²SCAN+rVV10 makes the clean slab a stronger magnet than rev-vdW-DF2 does (0.81 μB an atom against 0.65), and can stand apart on it: counted from CH₄ and H₂, it puts a C atom 0.48 eV higher, against at most 0.13 on the pure metals without spin.", "method": "Plane-wave PAW DFT. rev-vdW-DF2 made the structures and vibrations, from starts that learned potentials proposed, and r²SCAN+rVV10, optB88-vdW and RPBE are single points on those structures. optB88-vdW is close kin to rev-vdW-DF2, so their agreement shows little, and RPBE has no dispersion, so it binds large fragments too weakly. A star marks what is adsorbed. Each fragment is alone in its cell on a clean face, where a film that grows is crowded and rough. Energies are electronic, with no zero-point energy unless they say so. The slab is Ni64, with its lowest 32 atoms held, in a cell of 0.85 nm² by 22.5 Å, with a dipole correction. Its k-mesh is 2×2 shifted for structures and 3×3 shifted for energies, which are extrapolated from a Gaussian smearing of 0.2 eV. Each energy had a search for lower electronic states. rev-vdW-DF2's also tested for a magnet, and the other methods have spin only where it found one. Free molecules and solids were relaxed in rev-vdW-DF2 too, in cells and meshes of their own, and each method has one cutoff for them and the slab. Atoms count as bonded within 1.22 times the sum of their covalent radii plus 0.1 Å, and hollows of different stacking aren't told apart. Wavenumbers are with the slab held still, so by the reduced mass the stretch of a bond to one of its atoms is too low, by up to about half where that atom is much the lighter.", "search": "The learned potential PET-MAD relaxed 112 starts, which were made by docking it at random sites. It then tried 96 changes to the lowest. Another learned potential relaxed 144 more starts. DFT relaxed 3 of the proposed structures.", "known_errors": ["Against 9 binding energies of H, O and small molecules on Ru, Rh and Ir, derived from measurements, the mean absolute error was 0.33 eV (29% of the mean size) in rev-vdW-DF2, 0.49 (43%) in r²SCAN+rVV10, 0.33 (29%) in optB88-vdW and 0.29 (25%) in RPBE. In rev-vdW-DF2, all of them were too strong. RPBE's error is mostly that of NH₃ and two alkanes, which it binds too weakly or not at all. In rev-vdW-DF2, 7 differences between them of over 0.2 eV (0.61 on average) were 25% off, and 100% had the right sign. So rev-vdW-DF2 missed our pass mark (0.2 eV and 25%, with differences under 50% off and 85% right in sign). Trends between faces are barely tested. No measured case had a halogen, a precursor or a large ligand, or was on Mo or a compound.", "A random 75 early fragments were searched again, about three times as hard and from another seed. In rev-vdW-DF2 that found a state over 0.1 eV lower (3% of a mean formation energy) in 6 of them, by at most 0.8 eV. The larger ones among them had had about 50 to 65 starts on PET-MAD, where later ones have 112."], "first_starts_that_became_something_else_on_PET-MAD": {"cyclo[CCCHCHCH]*": 7, "CCHCHCC* + H*": 3, "cyclo[CCH(CHC)CH]*": 1, "CHCHCHCC*": 1}, "formation_energy_eV": {"reaction": "5 CH4(g) → CCHCHCHC* + 8.5 H2(g)", "rev-vdW-DF2": 5.11, "r²SCAN+rVV10": 5.95, "optB88-vdW": 5.12, "RPBE": 6.68, "range": "1.57 eV, 27% of their mean size (0.84 eV without RPBE)", "signs": "agree"}, "in_rev-vdW-DF2": {"bonded": "C to 3 Ni (×2)", "bonds_to_the_slab_Å": {"C1–Ni(s)": [1.86, 1.88, 1.88], "C8–Ni(s)": [1.86, 1.88, 1.88]}, "own_bonds_Å": {"C1–C2": 1.4, "C2–H3": 1.09, "C2–C4": 1.4, "C4–H5": 1.09, "C4–C6": 1.4, "C6–H7": 1.09, "C6–C8": 1.4}, "bader_charge_e": -0.74, "bader_charges_e": {"C1": -0.43, "C2": -0.01, "H3": 0.05, "C4": 0.0, "H5": 0.03, "C6": -0.01, "H7": 0.05, "C8": -0.43}, "work_function_eV": {"clean": 5.33, "with_it": 4.62}, "d_band_centre_of_the_bonded_atoms_when_clean_eV": -1.46, "moment_of_the_cell_μB": {"clean": 41.45, "with_it": 39.01}, "largest_move_of_a_slab_atom_Å": 0.1, "wavenumbers_cm-1": "97 183 191 348 353 406 416 461 528 582 679 793 802 924 1002 1145 1163 1209 1309 1433 1453 3040 3043 3078", "poses_and_their_eV_above_it_on_the_structures_mesh": [["C to 3 Ni (×2)", 0.0], ["C to 3 Ni (×2)", 0.1], ["C to 3 Ni (×2)", 0.17]], "structure_Å": "C1 0.00 0.00 1.27; C2 0.13 -0.05 2.66; H3 -0.66 0.41 3.27; C4 1.21 -0.67 3.31; H5 1.21 -0.65 4.40; C6 2.28 -1.30 2.67; H7 3.07 -1.74 3.28; C8 2.40 -1.38 1.28; Ni(s) -1.30 -0.69 0.09; Ni(s) 1.20 -0.70 0.03; Ni(s) -0.06 1.46 0.09; Ni(s) 2.45 -2.85 0.10; Ni(s) 3.69 -0.70 0.09"}, "run_times": ["a search for a fragment's poses with the learned potential PET-MAD (72 atoms): 498 s on 16 vCPUs (Intel Xeon).", "relaxations with a learned potential, and not DFT (72 atoms): 10 s on one shared H100.", "rev-vdW-DF2 relaxation of a slab, 4 runs (64 to 72 atoms): 78 to 333 s each on 16 vCPUs (AMD EPYC, Intel Xeon).", "rev-vdW-DF2 single point on a slab, with a search for lower electronic states, 3 runs (64 to 72 atoms): 145 to 286 s each on 16 vCPUs (AMD EPYC, Intel Xeon).", "r²SCAN+rVV10 single point on a slab, with a search for lower electronic states, 2 runs (64 to 72 atoms): 550 to 638 s each on 16 vCPUs (Intel Xeon).", "optB88-vdW single point on a slab, with a search for lower electronic states, 2 runs (64 to 72 atoms): 158 to 162 s each on 16 vCPUs (AMD EPYC).", "RPBE single point on a slab, with a search for lower electronic states, 2 runs (64 to 72 atoms): 122 to 316 s each on 16 vCPUs (AMD EPYC, Intel Xeon).", "rev-vdW-DF2 force constants of an adsorbate by finite differences in the DFT code, 2 runs (72 atoms): 691 to 1,167 s each on 16 vCPUs (AMD EPYC, Intel Xeon)."]}